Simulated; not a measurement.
{"formula": "LaRu4As12", "space_group": "Im-3", "property": "electron–phonon coupling and superconductivity", "method": {"name": "An attempt at harmonic phonons and their coupling to the electrons by linear response in r²SCAN, without spin–orbit coupling, and then at the isotropic Eliashberg equations, with an assumed μ* of 0.13, the conventional value (arXiv:cond-mat/9604124), which we take at the phonons' root mean square energy", "program": "dft"}, "notes": ["The DFT code relaxed the crystal again in r²SCAN, where its volume is the same. Linear response gave its harmonic phonons and their coupling to the electrons, on a mesh that stands for a supercell 15 Å wide. The electrons' smearing of 0.4 eV, with which the phonons were calculated, can hide a weak charge-density wave. For the sums over the Fermi surface, the phonons and their coupling were interpolated onto a much denser mesh."], "caution": "Some of these results are doubtful; see the notes after them.", "structure": {"cell": {"a": 8.545}, "sites": [["La", "2a", 0, 0, 0], ["Ru", "8c", 0.25, 0.25, 0.25], ["As", "24g", 0, 0.15, 0.3502]], "relaxed_in": "r²SCAN", "starting_structure": "a calculated one from the Open Quantum Materials Database"}, "values": {"electron_phonon_coupling_lambda": null, "superconducting_temperature_K": null}, "ground_state": {"method": "r²SCAN", "program": "dft", "energy_above_hull_meV_per_atom": 0, "magnetic_order": "none"}, "notes_on_the_results": {"notes": ["No value is given. Its Fermi surface has features that are too fine for the mesh. There were 2 runs, in which the phonons' mesh, the k-points and the Fermi surface's mesh stood for supercells of the following widths. At 15, 30 and 89 Å, the Fermi surface wasn't well resolved, and λ was 1.23. At 15, 30 and 118 Å, the same happened. No larger mesh was tried, by our limits on a calculation's memory and time.", "The run's numbers follow all the same. They may be far off.", "Coupling: λ = 1.23, with 0.63 states per eV per atom at r²SCAN's Fermi level. The density of states is averaged over much less than 0.1 eV, and a mean over that range differs from it. The phonons that couple have a logarithmic mean of 20.2 meV and a root mean square of 22.5 meV, so λ⟨ω²⟩ = 626 meV². That product goes inversely as the mass of the atoms that move, so it weighs light atoms most, and compares the strength of scattering only between crystals of like masses. The highest phonon is 35.8 meV.", "Phonons under 21.9 meV give half of λ. By wavevector, the 36% of the zone that couples most strongly gives half. The three lowest of the 51 branches give 5%. By the atoms that move, La gives 0.06, Ru gives 0.27 and As gives 0.91.", "Transition: the isotropic Eliashberg equations give 19.9 K with an assumed repulsion of μ* = 0.13 at the phonons' root mean square energy, 23.0 K with 0.10 and 17.0 K with 0.16. McMillan's formula gives 19.3 K, and Allen and Dynes's 20.7 K.", "The anisotropic equations, which let the gap vary over the Fermi surface as it can in a clean crystal, and follow the density of states away from the Fermi level, give 17.1 K. At a quarter of that temperature, the middle 90% of the states at the Fermi level have gaps of 2.67 to 3.13 meV, a spread of 15% of their mean.", "The coupling makes the electrons 1 + λ = 2.23 times as heavy, and with that their heat capacity over the temperature is γ = 56.52 mJ/(mol K²) per formula unit. The bands alone give a plasma energy of E = 1.7 eV and a Fermi speed of v = 0.18 × 10⁶ m/s, in the mean over directions. Without defects, the London penetration depth is then ħc√(1 + λ)/E = 171 nm. Mitrović's fit gives a superconducting gap of Δ = 3.51 meV for the isotropic transition, and so a coherence length of ħv/(πΔ(1 + λ)) = 4.86 nm.", "With an eighth of the points on the mesh for the Fermi surface, λ comes out 2% higher, and the transition 0.4 K higher. The density of states on the mesh for the Fermi surface is 35% above the converged one, so λ is probably about as much too high. The figure that is given for the states at the Fermi level is the converged one, and not the mesh's. These numbers are from the run at 15, 30 and 118 Å.", "The Fermi level lies on a narrow peak, where the density of states is 73% above its mean over about 0.2 eV either way. The smeared phonons don't feel that peak, and scattering would wash it out, so λ may be too high."], "on_the_method": {"known_error": "In our tests on 39 superconductors it gave 0.3 to 5.5 times the measured transition temperature, and typically 1.3 times, on 20 its λ was typically 1.5 times the value inferred from experiment, and a few metals that hardly superconduct, or don't, got transitions of up to 12 K. Those runs had passed the checks that this one failed."}}, "run_times": {"this_property": ["r²SCAN single point, 2 runs (17 atoms): 7 s (3×3×3 k-mesh) and 21 s (256 k-points) on 4 vCPUs (Intel Xeon).", "r²SCAN relaxation (17 atoms, 5×5×5 k-mesh, 2 steps): 8 s on 16 vCPUs (AMD EPYC).", "r²SCAN DFPT electron–phonon coupling with its ground state, Boltzmann resistivity and Eliashberg equations, 2 runs (17 atoms, 4×4×4 k-mesh, 2×2×2 q-mesh): 15 min (16×16×16 fine k- and q-mesh) and 15 min (12×12×12 fine k- and q-mesh) on 60 vCPUs (Intel Xeon).", "Together these used 30 vCPU-hours."]}}